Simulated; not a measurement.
{"formula": "PdGeS3", "space_group": "C2/m", "property": "point defect", "of": {"defect": "S vacancy", "site": ["S", "4i", 0.4221, 0, 0.7073]}, "method": {"name": "HSE06 supercell at one k-point, with the atoms held where r²SCAN+rVV10 left them after a search in PBEsol, and corrected for its size", "program": "VASP 6.6.1, with our DFT code for the band gap and the permittivities, and pydefect 0.10.1 for the correction", "known_error": "Seven anion vacancies' levels were 0.5 eV from measured ones on average."}, "notes": ["Charges from +2 to −2 were calculated, in a supercell of 50 atoms whose images lie 9.9 Å apart. There, at one mean-value k-point, away from Γ, VASP relaxed 15 defect structures with PBEsol, and then, with r²SCAN+rVV10, the best at each charge that the defect held. A relaxation stops, often at its first step in the second functional, once it is predicted to gain under 4 meV more in the first or 8 meV in the second, and that gain is counted. One that runs out of steps may have up to 50 meV left. The size correction (after Kumagai and Oba) uses a static permittivity of 5.9 to 11.2 by axis. Of three sites it is on the one that is lowest at a charge of +2, by 0.10 and 0.16 eV in PBEsol. Its other charges were started only there, and on another site its levels may differ.", "Only the nearest neighbours are listed, so longer bonds may be left out.", "The remaining notes are on the crystal's structure and ground state.", "The gap in r²SCAN+rVV10 is typically 20 to 30% too narrow, by our tests."], "caution": "Some of these results are doubtful; see the notes after them.", "values": {"host_band_gap_eV": 2.23, "stable_charges": [0, -1, -2], "transition_levels": [{"charges": "0/-1", "above_valence_band_eV": 1.79, "below_conduction_band_eV": 0.44}, {"charges": "-1/-2", "above_valence_band_eV": 2.17, "below_conduction_band_eV": 0.05}]}, "structure": {"cell": {"a": 14.185, "b": 3.462, "c": 9.102, "beta": 106.76}, "sites": [["Pd", "4i", 0.1137, 0, 0.4724], ["Ge", "4i", 0.4145, 0, 0.1917], ["S", "4i", 0.1289, 0, 0.9679], ["S", "4i", 0.3227, 0, 0.3543], ["S", "4i", 0.4221, 0, 0.7073]], "relaxed_in": "r²SCAN+rVV10", "starting_structure": "a calculated one from the Materials Project"}, "ground_state": {"method": "r²SCAN+rVV10", "program": "our DFT code", "energy_above_hull_meV_per_atom": 0, "magnetic_order": "none"}, "notes_on_the_results": {"notes": ["VASP then ran HSE06 on three of the defect's structures and on the perfect cell, with the atoms held. Those are the states that were stable in r²SCAN or might become so, and the hybrid hasn't tested any other charge. The valence-band top is the perfect cell's highest level, moved by r²SCAN's step from its k-point to the true top, and the gap of 2.2 eV is HSE06's by our DFT code.", "As the Fermi level rises through the gap, the defect's charge goes from 0 to −1, then −2. (0/−1) lies 1.79 eV above the valence-band top and 0.44 eV below the conduction-band bottom. (−1/−2) lies 2.17 eV above the valence-band top and 0.05 eV below the conduction-band bottom. No positive state was found to be stable in the gap.", "Counting from the valence-band top, the study from r²SCAN+rVV10's energies, in the same gap, has (0/−1) at 1.73 eV; (−1/−2) at 2.09 eV.", "At a charge of 0, its nearest Ge (at first 2.23 Å away) moves about 0.5 Å inwards, and its 2 nearest Pd (at first 2.33 Å away) move about 0.2 Å inwards. At a charge of −1, with one unpaired electron and 59% of the atoms' spin on two Pd, its nearest Ge (at first 2.23 Å away) moves about 0.6 Å inwards, and its 2 nearest Pd (at first 2.33 Å away) move about 0.25 Å inwards. At a charge of −2, one Pd atom nearby moves 1.0 Å towards the site, and then has 1 Ge at 2.33 Å, 2 S at 2.35 to 2.40 Å and 1 Pd at 2.73 Å.", "That near the conduction-band bottom, and at so high a charge, (−1/−2) may not lie in the gap at all, given the error of the correction for the cell's size."]}, "run_times": {"this_property": ["Our DFT code, r²SCAN single point, 2 runs (10 atoms): 12 s (60 k-points) and 22 s (225 k-points) on 4 vCPUs (AMD EPYC).", "Our DFT code, r²SCAN single point with band energies (10 atoms, 60 k-points, bands at 104 k-points): 7 s on 16 vCPUs (AMD EPYC).", "Our DFT code, r²SCAN single point with band energies, 3 runs (10 atoms): from 9 s (96 k-points, bands at 4 k-points) to 12 s (60 k-points, bands at 52 k-points) on 4 vCPUs (AMD EPYC), summing to 33 s.", "Our DFT code, HSE06 single point with band energies (10 atoms, 81 k-points, bands at 5 k-points): 1.8 min on 16 vCPUs (AMD EPYC).", "Our DFT code, r²SCAN DFPT Γ-point phonons, permittivity and Born charges with their ground state (10 atoms, 81 k-points, 192-point k-mesh for the density and further k-points of its own for the field's response): 65 s on 16 vCPUs (AMD EPYC).", "pydefect, finite-size charge corrections, 16 runs: 1 to 3 s each on 4 vCPUs, summing to 32 s.", "Its runs, timed or not, include those on the perfect crystal, and the semilocal search for the defect's structures."]}}